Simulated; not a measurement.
{"formula": "Pb3TeO4I2", "space_group": "Amm2", "property": "band gap", "method": {"name": "HSE06, without phonons or spin–orbit coupling, but for the values that name the coupling", "program": "dft", "known_error": "In our tests on ten halides of Tl or Pb, HSE06 without spin–orbit coupling missed the measured gap by 0.3 eV on average, either way."}, "notes": ["HSE06's band edges were sought on its k-mesh, at points where the ground state's bands lie at or near their edges, and where its own levels pointed to a narrower gap. So a place that symmetry doesn't fix is usually taken from those bands, and is only rough.", "The change that spin–orbit coupling makes to the gap is from HSE06 made self-consistent with it.", "In our tests on five halides of Tl or Pb, HSE06's gap with the coupling was 0.4 to 1.0 eV narrower than the measured one.", "Coordinates of k are in the reciprocal axes of the conventional cell."], "values": {"band_gap_eV": 2.61, "gap_type": "indirect", "valence_top_at": "near k = (0, 0.32, 1)", "conduction_bottom_at": "Γ", "least_direct_gap_eV": 2.98, "least_direct_gap_at": "Γ", "band_gap_with_spin_orbit_eV": 2.15, "least_direct_gap_with_spin_orbit_eV": 2.51}, "structure": {"cell": {"a": 5.73, "b": 5.75, "c": 13.813}, "sites": [["Pb", "2a", 0, 0, 0], ["Pb", "2a", 0, 0, 0.3099], ["Pb", "2b", 0.5, 0, 0.5025], ["Te", "2b", 0.5, 0, 0.8463], ["I", "2a", 0, 0, 0.6542], ["I", "2b", 0.5, 0, 0.1651], ["O", "8f", 0.2712, 0.2274, 0.9036]], "relaxed_in": "r²SCAN", "starting_structure": "a calculated one, made by putting other elements into a structure from the Materials Project or the Crystallography Open Database and relaxing it with the learned potential PET-OMat"}, "ground_state": {"method": "r²SCAN", "program": "dft", "energy_above_hull_meV_per_atom": 0, "band_gap_eV": 2.16, "band_gap_with_spin_orbit_eV": 1.72, "magnetic_order": "none"}, "run_times": {"this_property": ["HSE06 single point with band energies, 2 runs (10 atoms): 12 s (3×3×3 k-mesh, bands at 3 k-points) and 13 s (36 k-points, bands at 7 k-points) on 16 vCPUs (AMD EPYC).", "HSE06+SOC single point with band energies (10 atoms, 3×3×3 k-mesh, bands at 3 k-points): 96 s on 16 vCPUs (AMD EPYC).", "Together these used 32 vCPU-minutes."]}}